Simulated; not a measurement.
{"material": "P6₃/mmc RhTe(10-10) on Fm-3m TaC(100)", "family": "joints between two conductors", "design": {"substrate": "TaC", "film": "RhTe", "fit": 1}, "method": "One abrupt interface between two stoichiometric slabs in vacuum, at 0 K, with the film strained to the substrate. Indices are on the axes of each space group's standard setting. Each crystal was relaxed beforehand in r²SCAN+rVV10 in VASP. The learned potential PET-MAD ranked its faces and endings, and with D3 chose the arrangement, and but for magnetic metals and some other magnets set the film's thinning and inner displacements and each slab's far face, which DFT holds as they are. r²SCAN+rVV10 in our DFT code (PAW, 480 eV, dipole correction) relaxed up to 6 Å on each side of the interface, and the same atoms of each slab alone, for up to three pairs of endings. The values are those of the pair with the highest work of separation less the cost of its two cuts, which is the potential's less what the bare slabs gain in DFT.", "check_against_measurements": {"summary": "The works were compared with published values for 30 pairs. The 6 pairs of solid elements, whose values rest on estimated surface energies, were 0.27 J/m² off (root mean square), but the 24 of a metal on a carbide, nitride or boride, mostly measured as liquid drops and then raised by 28% (the median by which the solid metals' calculated surface energies exceed their liquids' measured surface tensions), were 1.3 J/m² too high on average, and their differences hardly beat predicting none (1.15 against 1.26 J/m²). The work functions of 41 faces, nearly all of elements, were 0.31 eV off, and 0.11 eV too low on average. Works between other compounds, and the distance, are unchecked. About a fifth of the library was added after this comparison: most of its magnets, ordered alloys and semimetals, every crystal of over 24 atoms, and those with Pr, Nd or a noble gas.", "properties": {"work of separation": {"bar": "missed, with an error in a change of 1.18 J/m², against a bar of 0.45 and 1.44 for predicting no change", "least_change_taken_as_resolved": "1.45 J/m²"}, "contact potential": {"bar": "missed, with an error in a change of 0.41 eV, against a bar of 0.30 and 0.82 for predicting no change", "least_change_taken_as_resolved": "0.45 eV"}}}, "warnings": ["Nothing tests how far the two crystals would react in time, or whether this interface could be grown. Other faces, endings or oxygen contents can give very different values."], "substrate": {"formula": "TaC", "space_group": "Fm-3m", "lattice_lengths_A": [4.455, 4.455, 4.455], "face": "(100)", "cells_in_the_ending": 1, "outer_planes_before_relaxing": "TaC, TaC at 2.2 Å", "on_the_relaxed_bare_face": "each element's outermost atom lies at a depth of 0.0 Å for C and 0.2 Å for Ta", "bare_work_function_eV": 3.67}, "film": {"formula": "RhTe", "space_group": "P6_3/mmc", "lattice_lengths_A": [4.006, 4.006, 5.693], "face": "(10-10)", "cells_in_the_ending": 1, "outer_planes_before_relaxing": "Te, Rh₂ at 1.2 Å, Te at 2.3 Å", "on_the_relaxed_bare_face": "each element's outermost atom lies at a depth of 0.0 Å for Te and 1.3 Å for Rh", "note": "The lattice lengths are the unstrained crystal's, and the bare levels the strained film's.", "bare_work_function_eV": 4.8}, "fit": "4 cells of RhTe(10-10) on 9 of TaC(100), with [2-423] along [011], in 89.3 Å² and 172 atoms; the film is strained by +1.8% and −3.9% in the plane and +1.5% along its normal", "values": {"work_of_separation_J_per_m2": 0.95, "shortest_distance_across_A": 2.88, "contact_potential_eV": 1.14}, "standard_errors": {}, "definitions": {"work_of_separation_J_per_m2": "The energy to part the interface into two relaxed slabs, with the film still strained.", "shortest_distance_across_A": "The shortest distance between an atom of the substrate and one of the film.", "contact_potential_eV": "The film's work function less the substrate's, on the bare faces that join."}, "search": ["the learned potential PET-MAD, with D3's dispersion, relaxed 32 placings, and has a work of separation of 0.89 J/m² for this one", "TaC ends, before relaxing and in one cell of its face, in TaC, TaC at 2.2 Å", "RhTe ends, before relaxing and in one cell of its face, in Te, Rh₂ at 1.2 Å, Te at 2.3 Å"], "other_endings": [], "bonding": "shortest distance across 2.88 Å (Te–Ta, the film's atom first); contacts within 1.17 times their covalent radii and 0.7 Å of both atoms' shortest: Te–Ta 6.7 per nm² at 2.88–3.51 Å", "structure": {"cell_A": [[-9.451, 0.0, 0.0], [-3.15, -9.451, 0.0], [0.0, 0.0, 40.32]], "symbols": "Ta C Ta C Ta C Ta C Ta C Ta C Ta C Ta C Ta C Ta C Ta C Ta C Ta C Ta C Ta C Ta C Ta C Ta C Ta C Ta C Ta C Ta C Ta C Ta C Ta C Ta C Ta C Ta C Ta C Ta C Ta C Ta C Ta C Ta C Ta C Ta C Ta C Ta C Ta C Ta C Ta C Ta C Ta C Ta C Ta C Ta C Ta C Ta C Ta C Ta C Ta C Ta C Ta C Ta C Te Rh Rh Te Te Rh Rh Te Te Rh Rh Te Te Rh Rh Te Te Rh Rh Te Te Rh Rh Te Te Rh Rh Te Te Rh Rh Te Te Rh Rh Te Te Rh Rh Te Te Rh Rh Te Te Rh Rh Te Te Rh Rh Te Te Rh Rh Te Te Rh Rh Te Te Rh Rh Te", "substrate_atoms": 108, "positions_from_the_learned_potential_A": [[-7.87, -4.72, 7.03], [-9.45, -3.15, 6.8], [-9.45, -6.3, 9.16], [-7.88, -4.73, 9.08], [-7.88, -4.73, 11.33], [-6.3, -6.3, 11.33], [-9.45, -6.3, 13.58], [-7.87, -4.73, 13.54], [-7.87, -4.68, 15.75], [-9.43, -6.31, 15.81], [-9.43, -6.32, 17.88], [-7.85, -4.74, 18.05], [-7.87, -1.57, 7.03], [-12.6, -9.45, 6.8], [-9.45, -3.15, 9.16], [-7.88, -1.57, 9.08], [-7.88, -1.58, 11.33], [-6.3, -3.15, 11.33], [-9.45, -3.16, 13.58], [-7.88, -1.58, 13.54], [-7.88, -1.63, 15.75], [-9.47, -3.16, 15.82], [-9.47, -3.17, 17.95], [-7.91, -1.57, 18.05], [-4.72, -4.72, 7.03], [-6.3, -3.15, 6.8], [-6.3, -6.3, 9.16], [-4.72, -4.73, 9.08], [-4.73, -4.73, 11.33], [-3.15, -6.3, 11.33], [-6.3, -6.3, 13.58], [-4.73, -4.73, 13.54], [-4.72, -4.74, 15.74], [-6.31, -6.3, 15.82], [-6.31, -6.3, 17.89], [-4.73, -4.72, 18.09], [-4.72, -1.57, 7.03], [-9.45, -9.45, 6.8], [-6.3, -3.15, 9.16], [-4.72, -1.57, 9.08], [-4.73, -1.58, 11.33], [-3.15, -3.15, 11.33], [-6.3, -3.15, 13.58], [-4.73, -1.58, 13.53], [-4.72, -1.56, 15.74], [-6.28, -3.15, 15.82], [-6.28, -3.14, 17.94], [-4.7, -1.56, 18.04], [-7.87, -7.87, 7.03], [-9.45, -6.3, 6.8], [-6.3, -0.0, 9.16], [-7.88, -7.88, 9.08], [-7.88, -7.88, 11.33], [-3.15, 0.0, 11.33], [-6.3, -0.01, 13.58], [-7.88, -7.88, 13.54], [-7.85, -7.91, 15.74], [-6.32, -0.0, 15.81], [-9.47, -9.44, 17.88], [-7.89, -7.87, 18.05], [-11.02, -4.72, 7.03], [-3.15, -3.15, 6.8], [-3.15, -6.3, 9.16], [-11.03, -4.73, 9.08], [-1.58, -4.73, 11.33], [-9.45, -6.3, 11.33], [-3.15, -6.31, 13.57], [-1.58, -4.73, 13.53], [-11.02, -4.74, 15.74], [-3.16, -6.3, 15.79], [-3.16, -6.3, 17.93], [-1.6, -4.75, 18.03], [-1.57, -1.57, 7.03], [-6.3, -9.45, 6.8], [-3.15, -3.15, 9.16], [-1.57, -1.57, 9.08], [-1.58, -1.58, 11.33], [-9.45, -3.15, 11.33], [-3.15, -3.15, 13.59], [-1.57, -1.58, 13.54], [-1.57, -1.57, 15.74], [-3.15, -3.16, 15.81], [-3.15, -3.16, 17.88], [-1.57, -1.59, 18.09], [-4.72, -7.87, 7.03], [-6.3, -6.3, 6.8], [-3.15, -0.0, 9.16], [-4.72, -7.88, 9.08], [-4.73, -7.88, 11.33], [-0.0, 0.0, 11.33], [-3.15, -0.0, 13.57], [-4.73, -7.88, 13.53], [-4.72, -7.88, 15.74], [-3.14, -0.01, 15.79], [-3.14, -0.01, 17.93], [-4.73, -7.88, 18.04], [-11.02, -7.87, 7.03], [-3.15, -6.3, 6.8], [-9.45, -0.0, 9.16], [-11.03, -7.88, 9.08], [-11.03, -7.88, 11.33], [-6.3, 0.0, 11.33], [-9.45, -0.0, 13.58], [-11.02, -7.88, 13.54], [-11.05, -7.85, 15.74], [-9.44, -0.01, 15.82], [-9.44, -0.01, 17.89], [-11.01, -7.89, 18.05], [-6.3, -5.52, 33.52], [-3.99, -5.49, 32.24], [-5.47, -3.19, 32.24], [-4.73, -0.8, 31.23], [-4.73, -4.34, 30.0], [-2.36, -4.33, 28.87], [-3.95, -1.97, 28.87], [-6.3, -1.97, 27.65], [-6.3, -5.52, 26.53], [-3.94, -5.53, 25.32], [-5.52, -3.15, 25.34], [-4.73, -0.79, 24.16], [-4.75, -4.37, 23.0], [-5.54, -6.72, 21.88], [-7.16, -4.36, 21.98], [-6.27, -2.14, 20.74], [-3.15, -3.16, 33.52], [-10.29, -3.13, 32.24], [-2.32, -0.82, 32.24], [-4.73, -7.88, 31.23], [-1.58, -1.97, 30.0], [-8.66, -1.97, 28.87], [-3.95, -9.06, 28.87], [-6.3, -9.06, 27.65], [-3.15, -3.15, 26.53], [-10.24, -3.16, 25.34], [-2.36, -0.78, 25.32], [-4.73, -7.88, 24.14], [-1.56, -1.94, 23.0], [-2.36, -4.31, 21.95], [-3.95, -2.0, 21.95], [-6.29, -9.13, 20.75], [-9.45, -0.8, 33.52], [-7.14, -0.77, 32.24], [-11.77, -7.91, 32.24], [-11.03, -5.52, 31.23], [-11.03, -9.06, 30.0], [-8.66, -9.06, 28.87], [-10.25, -6.7, 28.87], [-3.15, -6.7, 27.65], [-9.45, -0.79, 26.53], [-7.09, -0.78, 25.32], [-11.8, -7.87, 25.31], [-11.02, -5.52, 24.16], [-11.01, -9.0, 22.96], [-8.59, -1.95, 21.98], [-3.92, -9.05, 21.87], [-3.17, -6.64, 20.75], [-9.45, -7.88, 33.52], [-7.14, -7.86, 32.24], [-8.62, -5.55, 32.24], [-7.88, -3.16, 31.23], [-7.88, -6.7, 30.0], [-5.51, -6.7, 28.87], [-7.1, -4.33, 28.87], [-9.45, -4.34, 27.65], [-9.45, -7.88, 26.53], [-7.1, -7.88, 25.31], [-8.66, -5.52, 25.32], [-7.88, -3.15, 24.2], [-7.9, -6.76, 22.96], [-8.66, -9.11, 21.86], [-10.25, -6.66, 21.86], [-9.49, -4.17, 20.73]], "relaxed_positions_A": [[-7.87, -4.72, 7.03], [-9.45, -3.15, 6.8], [-9.45, -6.3, 9.16], [-7.88, -4.73, 9.08], [-7.88, -4.73, 11.33], [-6.3, -6.3, 11.33], [-9.45, -6.3, 13.59], [-7.88, -4.73, 13.54], [-7.87, -4.71, 15.76], [-9.45, -6.3, 15.82], [-9.45, -6.31, 17.91], [-7.86, -4.73, 18.02], [-7.87, -1.57, 7.03], [-12.6, -9.45, 6.8], [-9.45, -3.15, 9.16], [-7.88, -1.57, 9.08], [-7.88, -1.58, 11.33], [-6.3, -3.15, 11.33], [-9.45, -3.15, 13.58], [-7.88, -1.57, 13.54], [-7.88, -1.59, 15.76], [-9.45, -3.15, 15.8], [-9.46, -3.16, 17.94], [-7.89, -1.57, 18.02], [-4.72, -4.72, 7.03], [-6.3, -3.15, 6.8], [-6.3, -6.3, 9.16], [-4.72, -4.73, 9.08], [-4.73, -4.73, 11.33], [-3.15, -6.3, 11.33], [-6.3, -6.3, 13.59], [-4.73, -4.72, 13.54], [-4.72, -4.73, 15.76], [-6.3, -6.3, 15.82], [-6.3, -6.29, 17.91], [-4.73, -4.72, 18.07], [-4.72, -1.57, 7.03], [-9.45, -9.45, 6.8], [-6.3, -3.15, 9.16], [-4.72, -1.57, 9.08], [-4.73, -1.58, 11.33], [-3.15, -3.15, 11.33], [-6.3, -3.15, 13.58], [-4.73, -1.57, 13.53], [-4.72, -1.58, 15.76], [-6.3, -3.15, 15.8], [-6.29, -3.14, 17.94], [-4.71, -1.56, 18.01], [-7.87, -7.87, 7.03], [-9.45, -6.3, 6.8], [-6.3, -0.0, 9.16], [-7.88, -7.88, 9.08], [-7.88, -7.88, 11.33], [-3.15, 0.0, 11.33], [-6.3, 0.0, 13.59], [-7.88, -7.87, 13.54], [-7.87, -7.88, 15.76], [-6.3, 0.0, 15.82], [-9.46, -9.44, 17.91], [-7.88, -7.86, 18.05], [-11.02, -4.72, 7.03], [-3.15, -3.15, 6.8], [-3.15, -6.3, 9.16], [-11.03, -4.73, 9.08], [-1.58, -4.73, 11.33], [-9.45, -6.3, 11.33], [-3.15, -6.3, 13.58], [-1.58, -4.73, 13.53], [-11.03, -4.72, 15.76], [-3.15, -6.3, 15.78], [-3.16, -6.3, 17.93], [-1.59, -4.74, 18.01], [-1.57, -1.57, 7.03], [-6.3, -9.45, 6.8], [-3.15, -3.15, 9.16], [-1.57, -1.57, 9.08], [-1.58, -1.58, 11.33], [-9.45, -3.15, 11.33], [-3.15, -3.15, 13.59], [-1.57, -1.58, 13.54], [-1.58, -1.57, 15.76], [-3.15, -3.15, 15.82], [-3.15, -3.15, 17.91], [-1.57, -1.58, 18.07], [-4.72, -7.87, 7.03], [-6.3, -6.3, 6.8], [-3.15, -0.0, 9.16], [-4.72, -7.88, 9.08], [-4.73, -7.88, 11.33], [0.0, 0.0, 11.33], [-3.15, 0.0, 13.58], [-4.73, -7.88, 13.53], [-4.73, -7.88, 15.76], [-3.15, -0.0, 15.78], [-3.15, 0.0, 17.93], [-4.73, -7.88, 18.0], [-11.02, -7.87, 7.03], [-3.15, -6.3, 6.8], [-9.45, -0.0, 9.16], [-11.03, -7.88, 9.08], [-11.03, -7.88, 11.33], [-6.3, 0.0, 11.33], [-9.45, -0.0, 13.59], [-11.03, -7.88, 13.54], [-11.03, -7.87, 15.76], [-9.45, -0.0, 15.82], [-9.45, -0.01, 17.91], [-11.02, -7.89, 18.05], [-6.3, -5.52, 33.48], [-3.98, -5.49, 32.2], [-5.47, -3.19, 32.2], [-4.73, -0.8, 31.19], [-4.73, -4.34, 29.97], [-2.36, -4.33, 28.84], [-3.94, -1.97, 28.83], [-6.3, -1.97, 27.62], [-6.3, -5.52, 26.5], [-3.94, -5.53, 25.3], [-5.52, -3.15, 25.31], [-4.73, -0.79, 24.15], [-4.75, -4.35, 22.98], [-5.54, -6.72, 21.93], [-7.15, -4.36, 21.97], [-6.27, -2.06, 20.74], [-3.15, -3.16, 33.48], [-10.28, -3.13, 32.2], [-2.32, -0.82, 32.2], [-4.73, -7.88, 31.19], [-1.58, -1.97, 29.97], [-8.66, -1.97, 28.84], [-3.94, -9.06, 28.83], [-6.3, -9.06, 27.62], [-3.15, -3.15, 26.5], [-10.24, -3.15, 25.31], [-2.36, -0.77, 25.3], [-4.73, -7.88, 24.15], [-1.55, -1.95, 22.98], [-2.35, -4.32, 21.96], [-3.95, -1.99, 21.96], [-6.27, -9.13, 20.79], [-9.45, -0.8, 33.48], [-7.13, -0.77, 32.2], [-11.77, -7.91, 32.2], [-11.03, -5.52, 31.19], [-11.03, -9.06, 29.97], [-8.66, -9.06, 28.84], [-10.24, -6.7, 28.83], [-3.15, -6.7, 27.62], [-9.45, -0.79, 26.5], [-7.08, -0.78, 25.3], [-11.81, -7.87, 25.29], [-11.02, -5.52, 24.15], [-11.0, -9.03, 22.96], [-8.6, -1.95, 21.97], [-3.91, -9.04, 21.93], [-3.18, -6.63, 20.79], [-9.45, -7.88, 33.48], [-7.13, -7.85, 32.2], [-8.62, -5.55, 32.2], [-7.88, -3.16, 31.19], [-7.88, -6.7, 29.97], [-5.51, -6.7, 28.84], [-7.09, -4.33, 28.83], [-9.45, -4.34, 27.62], [-9.45, -7.88, 26.5], [-7.1, -7.88, 25.3], [-8.67, -5.52, 25.3], [-7.88, -3.15, 24.17], [-7.9, -6.73, 22.96], [-8.64, -9.07, 21.91], [-10.27, -6.69, 21.92], [-9.48, -4.24, 20.74]], "largest_force_eV_per_A": 0.023}, "run_times": ["structure search with the learned potential PET-MAD and D3 (172 atoms): 197 s on 16 vCPUs (AMD EPYC).", "r²SCAN+rVV10 relaxation of a slab in our DFT code, 3 runs (64 to 172 atoms): 72 to 633 s each on 16 vCPUs (AMD EPYC).", "r²SCAN+rVV10 single point of a slab in our DFT code (172 atoms): 191 s on 60 vCPUs (AMD EPYC).", "r²SCAN+rVV10 single point of a slab in our DFT code, 2 runs (64 to 108 atoms): 88 to 97 s each on 16 vCPUs (AMD EPYC)."]}